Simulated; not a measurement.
{"formula": "Pd7SnP2Te2", "space_group": "I4/mmm", "property": "optical response and colour of a metal", "method": {"name": "r²SCAN", "program": "dft", "known_error": "In our tests on 21 metals, its reflectance near 633 nm missed the measured one by 4 percentage points in the median, but by 19 to 28 in copper, TiN and AuAl₂, and in an earlier test by 38 in VN."}, "notes": ["The spectrum is that of independent particles, without local fields or spin–orbit coupling. The free electrons' damping isn't calculated, but taken as 0.1 eV. The transitions between bands are smeared by 0.1 eV, and their lifetimes, which would smooth peaks and dips, are left out.", "A reflectance is a flat surface's at normal incidence, and the colour is that of its mirror reflection in daylight. They and ε are means over polarisations. The film is free-standing and has that mean ε, and the sunlight is AM1.5G. The sphere is far smaller than the wavelength, and a value for a range is a mean over photon energy.", "The lowest plasmon is taken as the first energy at which ε₁ rises through zero with an ε₂ under 2, or under 5 if that zero is sharp. The strongest peak of energy loss can lie far higher. Over 8 eV ε₁ often grazes zero, so the plasmon can be many eV wide, and another zero could have counted. Its energy hasn't been tested against measurement."], "values": {"unscreened_plasma_energy_of_free_electrons_eV": 4.77, "least_unscreened_plasma_energy_over_polarisations_eV": 1.02, "polarisation_of_plasmon_and_onset": "across c", "lowest_plasmon_eV": 16.18, "interband_onset_eV": null, "reflectance_percent": {"450 nm": 64, "550 nm": 67, "633 nm": 69, "650 nm": 69}, "permittivity_at_633_nm": {"ε1": -14, "ε2": 25}, "interband_ε2": {"0.5 eV": 34, "0.75 eV": 38, "1 eV": 35, "1.25 eV": 36, "1.5 eV": 45, "2 eV": 23, "3 eV": 8.4, "5 eV": 5.0}, "plasmonic_quality_−ε1/ε2_at_633_nm": 0.56, "colour_CIELAB": {"L*": 86, "a*": 0, "b*": 4, "C*": 4}, "sunlight_absorbed_by_an_opaque_piece_percent": 33, "daylight_through_a_10_nm_film_percent": 21, "width_of_hyperbolic_range_eV": 0.42, "absorption_of_a_small_sphere_in_water_um2_per_um3": {"400 to 700 nm": 17, "700 to 1350 nm": 3.4}, "mean_interband_ε2_from_800_to_2500_nm": 38}, "structure": {"cell": {"a": 3.94, "c": 28.702}, "sites": [["Pd", "2a", 0, 0, 0], ["Pd", "4e", 0, 0, 0.198], ["Pd", "8g", 0, 0.5, 0.0735], ["Sn", "2b", 0, 0, 0.5], ["P", "4e", 0, 0, 0.118], ["Te", "4e", 0, 0, 0.2926]], "relaxed_in": "r²SCAN", "starting_structure": "a calculated one from the Alexandria database"}, "ground_state": {"method": "r²SCAN", "program": "dft", "energy_above_hull_meV_per_atom": 38, "magnetic_order": "none"}, "notes_on_the_results": {"notes": ["The free electrons' plasma energy is 4.77 eV (5.8 across c and 1.0 along c). The plasmon is given for light polarised across c, where the crystal conducts best. That polarisation's ε₁ first rises through zero at 6.34 eV, but with an ε₂ of 3.6 that is too damped to count as a plasmon. With such a loss a zero counts only if its width is under a fifth of its energy, and this one's width is 3.84 eV. The lowest zero that is sharp, or has little loss, is the plasmon at 16.18 eV.", "Up to 8 eV, the mean ε₂ of the transitions between bands has a local peak of 47 at 1.4 eV. For light polarised across c, the ε₂ of the transitions between bands is already over 1 at 0.3 eV, the lowest energy that is looked at, so no onset is given. A clear window, in which it stays under 1 just above the plasmon, is looked for only where the plasmon lies under 5 eV.", "At 633 nm, depending on the polarisation, it reflects 71% across c and 65% along c, a contrast of 6 points.", "The absorption of a small sphere of it in water has no strong, clear peak between 0.5 and 5 eV, but rises to 78 μm² per μm³ by 5 eV. The sphere's plasmon needs ε₁ near −3.5 and a small ε₂.", "From 0.3 eV, the lowest energy that is looked at, to 0.72 eV the crystal is hyperbolic: ε₁ is negative for one polarisation and positive for another, and in both larger in size than ε₂. The loss matters least at 0.36 eV, where ε is −217 + 116i across c and 49 + 16i along c. Its upper end is set by the negative ε₁, and just beyond it ε is −39 + 40i across c."]}, "run_times": {"this_property": ["r²SCAN single point with independent-particle optics (12 atoms, 256 k-points, 128-point k-mesh for the optics, 196 bands, k·p interpolation between the k-points): 2.1 min on 4 vCPUs (AMD EPYC)."]}}